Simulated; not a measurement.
{"formula": "Sc4ZnAl3", "space_group": "R-3m", "property": "electron–phonon coupling and superconductivity", "method": {"name": "Harmonic phonons and their coupling to the electrons by linear response in r²SCAN, without spin–orbit coupling, and then the isotropic Eliashberg equations, with an assumed μ* of 0.13, the conventional value (arXiv:cond-mat/9604124), which we take at the phonons' root mean square energy", "program": "dft", "known_error": "In our tests on 39 superconductors it gave 0.3 to 5.5 times the measured transition temperature, and typically 1.3 times, on 20 its λ was typically 1.5 times the value inferred from experiment, and a few metals that hardly superconduct, or don't, got transitions of up to 12 K."}, "notes": ["The mesh of phonons stands for a supercell 13 Å wide. The electrons' smearing of 0.4 eV, with which the phonons were calculated, can hide a weak charge-density wave. For the sums over the Fermi surface, the phonons and their coupling were interpolated onto a much denser mesh.", "A transition temperature of zero means that none was found down to 0.1 K."], "structure": {"cell": {"a": 4.757, "c": 23.313}, "sites": [["Sc", "6c", 0, 0, 0.1232], ["Sc", "6c", 0, 0, 0.3732], ["Zn", "3a", 0, 0, 0], ["Al", "3b", 0, 0, 0.5], ["Al", "6c", 0, 0, 0.2494]], "relaxed_in": "r²SCAN", "starting_structure": "a calculated one from the Alexandria database"}, "values": {"electron_phonon_coupling_lambda": 0.18, "lambda_by_the_element_that_moves": {"Sc": 0.09, "Zn": 0.03, "Al": 0.06}, "three_lowest_branches_share_of_lambda_percent": 22, "most_strongly_coupled_share_of_the_zone_that_gives_half_of_lambda_percent": 46, "superconducting_temperature_K": 0.0, "superconducting_temperature_at_other_mu_star_K": {"0.10": 0, "0.16": 0}, "superconducting_temperature_anisotropic_K": 0.0, "sommerfeld_coefficient_with_phonon_enhancement_mJ_per_K2_per_mol_of_formula_units": 9.6, "states_of_both_spins_at_fermi_level_per_eV_per_atom": 0.43, "plasma_energy_eV": 3.5, "root_mean_square_fermi_speed_1e6_m_per_s": 0.45, "coupling_weighted_logarithmic_mean_phonon_energy_meV": 19, "coupling_weighted_root_mean_square_phonon_energy_meV": 24, "lambda_times_mean_square_phonon_energy_meV2": 100, "phonon_energy_below_which_half_of_lambda_lies_meV": 22, "highest_phonon_energy_meV": 43}, "ground_state": {"method": "r²SCAN", "program": "dft", "energy_above_hull_meV_per_atom": 0, "magnetic_order": "none"}, "notes_on_the_results": {"notes": ["With an eighth of the points on the mesh for the Fermi surface, λ comes out 8% higher. That is usually mostly the coarser mesh's own error, and no error bar. The full mesh's density of states is within 3% of the converged one. The phonons' own mesh wasn't refined. At q = (0, 0, 1.5) and q = (0.5, 0, 0.5) in the reciprocal axes of the cell that is given, where a distortion would double the primitive cell, the phonons are merely interpolated, so an instability there could be missed."]}, "run_times": {"this_property": ["r²SCAN single point, 2 runs (8 atoms): 7 s (64 k-points) and 9 s (784 k-points) on 4 vCPUs (Intel Xeon).", "r²SCAN relaxation (8 atoms, 256 k-points, 3 steps): 13 s on 4 vCPUs (Intel Xeon Platinum 8488C).", "r²SCAN DFPT electron–phonon coupling with its ground state, Boltzmann resistivity and Eliashberg equations (8 atoms, 128 k-points, 16-point q-mesh, 3,456-point fine k- and q-mesh): 49 min on 60 vCPUs (Intel Xeon).", "Together these used 49 vCPU-hours."]}}